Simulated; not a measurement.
{"formula": "NaCeMoO4", "space_group": "Imma", "property": "effective masses", "method": {"name": "r²SCAN+U without spin–orbit coupling or phonons, as the bare bands' conductivity masses, averaged over each edge's carriers at 300 K", "program": "The DFT code and BoltzTraP2 26.3.1"}, "notes": ["A carrier's mass is the harmonic mean over directions.", "The distance to the next band is the least at one k-point, among the states within 0.1 eV of the edge.", "The moments are held in their order, which a real crystal may have lost at 300 K. Another order, even of nearly the same energy, can halve or double a heavy mass.", "Values are capped at 50 mₑ. A heavier mass is only rough, and the interpolation's noise can make it far too light.", "These masses can depend strongly on the U, and with the same U two codes differed by a quarter in one of our tests. Real carriers in such a crystal may hop as small polarons, which are left out.", "Coordinates of k are in the reciprocal axes of the conventional cell.", "The remaining notes are on the crystal's structure and ground state.", "The gap in r²SCAN+U may be too narrow, but a U on Mo or W can also open a gap in a crystal that is really a metal.", "r²SCAN+U can choose the wrong magnetic order, or give one to a crystal that really has none."], "caution": "Some of these results are doubtful; see the notes after them.", "values": {"electron_mass_mₑ": "over 50", "electron_masses_by_direction_mₑ": {"along b": 20, "along c": "over 50", "along a": "over 50"}, "electron_density_of_states_mass_mₑ": 26, "effective_density_of_conduction_states_at_300_K_per_cm3": 3.4e+21, "conduction_bottom_at": "zone-boundary point k = (0.5, 0, 0.5)", "distance_to_the_next_conduction_band_of_its_spin_eV": 0.0, "hole_mass_mₑ": 5.9, "hole_masses_by_direction_mₑ": {"along c": 4.1, "along b": 6.3, "along a": 9.8}, "hole_density_of_states_mass_mₑ": 5.6, "effective_density_of_valence_states_at_300_K_per_cm3": 3.3e+20, "valence_top_at": "zone-boundary point k = (0, 0, 1)", "distance_to_the_next_valence_band_of_its_spin_eV": 0.11}, "structure": {"cell": {"a": 6.386, "b": 7.114, "c": 9.216}, "sites": [["Na", "4e", 0, 0.25, 0.6298], ["Ce", "4a", 0, 0, 0], ["Mo", "4c", 0.25, 0.25, 0.25], ["O", "8h", 0, 0.046, 0.241], ["O", "8i", 0.2197, 0.25, 0.0183]], "relaxed_in": "r²SCAN+U (U = 1 eV on Ce and 2.7 eV on Mo)", "starting_structure": "a calculated one from the Alexandria database"}, "ground_state": {"method": "r²SCAN+U", "program": "dft", "energy_above_hull_meV_per_atom": 121, "magnetic_order": "antiferromagnetic"}, "notes_on_the_results": {"notes": ["Electrons, whose edge lies at the zone-boundary point k = (0.5, 0, 0.5): 20.3 mₑ along b, 160 along c and 330 along a, with a harmonic mean of 51. Their density-of-states mass, with all bands and valleys, is 26.5 mₑ. At the edge's own wavevector, the next band of its spin lies 0.08 eV higher. Among the states within 0.1 eV of the edge, that vertical distance falls to zero.", "The conduction band may be cerium's 4f, which r²SCAN misplaces.", "The remaining notes are on the crystal's structure and ground state.", "A U works against bonds between atoms of Mo or W, and favours moments in their place. In this crystal, atoms of Mo or W have moments, and their polyhedra share edges or faces. Not all such neighbours really bond. But if these do, their moments, their couplings and the gap may be false, and a form with shorter bonds may be more stable. An oxide may also seem much more stable than it is: of 36 with such moments, the U lowered the energy above the hull in 28, and by over 100 meV per atom in 11."], "on_the_method": {"known_error": "We have no test on magnets or on bands as narrow as its electrons' and holes', whose masses depend strongly on the functional and the U, and whose real carriers often hop as small polarons."}}, "run_times": {"this_property": ["r²SCAN+U single point with band energies, 4 runs (14 atoms, 192 k-points, spin-polarised): from 41 s (bands at 88 k-points) to 3.7 min (bands at 320 k-points) on 16 vCPUs (Intel Xeon), summing to 6.9 min.", "BoltzTraP2, band interpolation and Boltzmann transport (14 atoms, 26 bands, 345 irreducible k-points): 12 s on 4 vCPUs (Intel Xeon).", "Together these used 1.8 vCPU-hours."]}}